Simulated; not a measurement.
{"property": "how strain changes a hop's barrier", "host": "wurtzite BeO", "formula": "BeO", "defect": "an interstitial K", "symbol": "K_i", "method": "Plane-wave PAW DFT, in a supercell of 224 sites with one k-point away from Γ, Gaussian smearing of 0.01 eV and no symmetry, at 0 K and without vibrations, dispersion or spin–orbit coupling. The starts are the lowest form and the highest saddle of the lowest path for long-range travel that a search with elastic bands had found in r²SCAN, without strain and with an older build. r²SCAN relaxed the atoms to 0.005 eV/Å without strain, and to 0.01 at each strain of the series. The saddle, to twice those forces, came from a minimum-mode search that tested its curvature and order once but not its ends, and was mostly followed by relaxations across that mode and our own Newton steps along it. HSE06 and PBEsol each moved the atoms again, without strain. Each method has its own lattice and elastic constants, and its cutoff's middle is 570 eV in r²SCAN, 510 eV in HSE06 and 510 eV in PBEsol. Each relaxed cell was searched for lower electronic states. A strained one starts from the unstrained structure and magnetic order, so another form may come lower under strain. Dipoles come from the stress less the perfect supercell's, averaged over the defect's own symmetry. Charged formation energies have Kumagai and Oba's correction, with r²SCAN's static permittivity and its slope in the strain. Their dipoles take the band edge's own slope, in place of the program's estimated offset. A barrier is a plain difference of energies.", "known_error": "This kind missed its check against measurements. The main methods missed five measured migration volumes, all small, by 93% of their mean size on average. Only one was in a host with a gap, germanium, where r²SCAN has the right sign but over twice the size. No saddle's anisotropy was checked. A migration volume can depend on the supercell's size, mostly in oxides and Ge. In r²SCAN a larger supercell changed 13 of 77 migration volumes by over 10% and 0.5 Å³, with a median of 19% among those. Ten of them were among the 32 in oxides, and two among the five in Ge.", "definitions": "Strain and stress are positive in tension. The conventional cell's a lies along x and its b in the plane of x and y, and tensors are listed as xx, yy, zz, yz, xz and xy. The elastic dipole is minus the formation energy's slope in the strain, with the atoms' chemical potentials fixed. The relaxation volume is that energy's slope in the pressure, where 1 Å³ is 6.24 meV/GPa. It's the crystal's change of volume at a fixed number of sites. An atom's listed neighbours are only its nearest, and may leave out bonds that are over about a tenth longer. A charged defect's values depend on where its electrons go, and have the Fermi level tied to the valence band's top unless they name the conduction band. Where a strain splits either edge, dipoles and slopes take its mean. The barrier is the saddle's energy over the lowest form's, which needn't lie beside it, and leaves out the defect's formation. The migration dipole is the saddle's less the mean over the lowest form's orientations, and a positive migration volume means that pressure raises the barrier. Under biaxial strain the crystal is a film on the named plane with a free face, and under uniaxial stress a bar along the named direction with free sides, both by linear elasticity. Slopes are for the printed orientation under each equivalent plane or direction. The series takes at each sign the one that lowers the energy most, as if the defect could turn, and does so for the form and the saddle separately, so it gives the easiest copy of this hop, which needn't be enough for long-range travel. The barrier's slopes hold only while a strain splits the lowest form's orientations by less than kT.", "notes": ["In its lowest form the added K has taken a site of Be, and the lattice nearby has made room for the Be that it ousted.", "This charge needn't be the stable one at a given Fermi level.", "The series changes the barrier by more than the margin at which the search met another form and another path's top. No such rival was strained, so at the larger strains this needn't be the barrier to travel.", "Without strain, one such path runs only within one plane, or any equivalent one, and the search found none as low that spreads further."], "host_crystal": {"space_group": "P6_3mc", "a_b_c_Å": {"r²SCAN": [2.691, 2.691, 4.371], "HSE06": [2.684, 2.684, 4.357], "PBEsol": [2.692, 2.692, 4.371]}, "volume_per_atom_Å3": {"r²SCAN": 6.85, "HSE06": 6.8, "PBEsol": 6.86}, "bulk_modulus_GPa": {"r²SCAN": 225, "HSE06": 228, "PBEsol": 217}, "elastic_constants_in_r²SCAN_GPa": {"C11": 462, "C12": 125, "C13": 87, "C33": 501, "C44": 149, "C66": 168}, "band_gap_eV": {"r²SCAN": 8.56, "HSE06": 9.65, "PBEsol": 7.52}, "gap_under_pressure_meV_per_GPa": {"r²SCAN": 49.3, "HSE06": 50.0, "PBEsol": 48.1}}, "lowest_form": {"charge": 1, "net_spin_μB": 0, "structure_in_r²SCAN": {"point_group_within_0.1_Å": "1", "in_words": "One K has 4 O at 2.17 to 2.20 Å, 1 O at 2.70 Å and 13 Be at 2.76 to 3.00 Å, and lies on a site of Be, which in the perfect crystal has 4 neighbours at a mean 1.65 Å. One Be lies between the sites, with 3 O at 1.55 to 1.58 Å and 1 O at 1.80 Å. One Be lies between the sites, with 3 O at 1.53 to 1.65 Å, 1 O at 1.82 Å and 2 Be at 2.04 to 2.10 Å. A site of Be, which in the perfect crystal has 4 neighbours at a mean 1.65 Å, is empty, with 1 O at 1.49 Å and 3 O at 1.71 to 1.81 Å from its middle. The host's other largest moves are O by 0.59 Å, O by 0.56 Å, O by 0.51 Å and O by 0.50 Å.", "nearest_atoms_Å": ["K 1.27 -1.58 0.04", "Be -0.12 0.92 -0.87", "Be -1.08 -0.06 0.87", "O -0.56 -0.55 -0.62", "O -0.09 0.67 1.77", "O 1.31 1.52 -0.65", "O -1.51 1.63 -0.65", "O -1.39 -1.52 1.56", "O -0.09 0.79 -2.67", "O -2.62 0.68 1.52", "Be -1.61 -1.70 -0.23", "Be 0.04 -0.84 2.46", "O 1.31 -1.62 2.21", "O 3.03 -0.58 -0.75", "O 1.28 -3.62 -0.74", "Be -0.15 -0.84 -2.30", "O 1.25 -1.58 -2.66", "Be 2.67 -0.81 2.29", "Be 1.29 -3.20 2.29", "Be 2.73 0.78 -0.07"]}, "Bader_charges_and_volumes_in_r²SCAN": "K +0.75 e and 12.6 Å³; Be +1.75 e and 1.3 Å³; Be +1.75 e and 1.3 Å³; the perfect host's Be +1.76 e and 1.4 Å³; the perfect host's O -1.76 e and 12.3 Å³", "elastic_dipole_eV": {"r²SCAN": [34.7, 34.3, 39.8, -1.8, 4.2, 0.6], "HSE06": [35.0, 34.7, 39.6, -1.8, 4.1, 0.6], "PBEsol": [33.0, 32.5, 37.4, -1.4, 3.6, 0.6]}, "relaxation_volume_Å3": {"r²SCAN": 25.9, "HSE06": 25.6, "PBEsol": 25.3}, "relaxation_volume_with_the_Fermi_level_at_the_conduction_band_Å3": {"r²SCAN": 33.8, "HSE06": 33.6, "PBEsol": 33.0}}, "saddle": {"charge": 1, "net_spin_μB": 0, "structure_in_r²SCAN": {"point_group_within_0.1_Å": "m", "in_words": "One K lies between the sites, with 3 O at 2.10 to 2.11 Å, 4 Be at 2.18 to 2.31 Å, 3 O at 2.31 to 2.35 Å, 2 Be at 2.55 Å, 1 O at 2.69 Å and 1 Be at 2.76 Å. One Be lies between the sites, with 4 O at 1.56 to 1.68 Å, 1 Be at 2.08 Å and 1 K at 2.26 Å. One Be lies between the sites, with 4 O at 1.56 to 1.68 Å and 1 Be at 2.08 Å. A site of Be, which in the perfect crystal has 4 neighbours at a mean 1.65 Å, is empty, with 2 O at 1.69 to 1.75 Å, 1 O at 1.94 Å and 1 O at 2.23 Å from its middle. A site of Be, which in the perfect crystal has 4 neighbours at a mean 1.65 Å, is empty, with 2 O at 1.69 to 1.75 Å, 1 O at 1.95 Å and 1 O at 2.22 Å from its middle. The host's other largest moves are O by 0.58 Å, O by 0.57 Å, O by 0.52 Å and Be by 0.41 Å.", "nearest_atoms_Å": ["Be -1.40 -0.07 -0.78", "Be 1.40 -0.07 -0.78", "K 0.00 0.22 0.97", "O -2.69 -0.83 -0.35", "O 2.69 -0.83 -0.35", "O 1.35 1.56 -0.42", "O -1.40 -0.03 -2.45", "O -1.35 1.55 -0.42", "O 1.40 -0.02 -2.45", "O 0.00 -1.00 -0.73", "Be -2.85 -0.91 -2.02", "Be 2.85 -0.90 -2.02", "O -1.41 -0.05 2.52", "O 1.41 -0.05 2.51", "Be 0.00 -0.88 2.85", "Be 0.00 -0.97 -2.28", "Be 0.00 2.41 0.21", "O 0.00 2.32 1.96", "Be -1.40 1.53 2.66", "Be 1.40 1.53 2.66"]}, "Bader_charges_and_volumes_in_r²SCAN": "K +0.65 e and 11.0 Å³; Be +1.75 e and 1.3 Å³; Be +1.75 e and 1.3 Å³", "elastic_dipole_eV": {"r²SCAN": [24.3, 27.1, 58.2, 1.4, 0.0, 0.0], "HSE06": [24.6, 27.5, 58.1, 1.4, 0.0, 0.0], "PBEsol": [23.3, 26.1, 54.8, 1.3, 0.0, 0.0]}, "relaxation_volume_Å3": {"r²SCAN": 26.1, "HSE06": 25.8, "PBEsol": 25.6}, "relaxation_volume_with_the_Fermi_level_at_the_conduction_band_Å3": {"r²SCAN": 34.0, "HSE06": 33.8, "PBEsol": 33.3}}, "hop": {"largest_moves_between_its_ends": "K by (-2.0, 0.0, 0.0) Å, Be by (-1.2, 0.9, -0.9) Å and Be by (-1.2, -0.9, 0.9) Å", "barrier_eV": {"r²SCAN": 1.14, "HSE06": 1.14, "PBEsol": 1.02}, "migration_dipole_eV": {"r²SCAN": [-10.2, -7.4, 18.5, 1.4, 0.0, 0.0], "HSE06": [-10.3, -7.4, 18.4, 1.4, 0.0, 0.0], "PBEsol": [-9.4, -6.6, 17.4, 1.3, 0.0, 0.0]}, "migration_volume_Å3": {"r²SCAN": 0.2, "HSE06": 0.2, "PBEsol": 0.3}, "slopes_of_the_barrier": {"meV_per_%_of_biaxial_strain": {"(0 0 1)": {"r²SCAN": 240, "HSE06": 243, "PBEsol": 226}}, "meV_per_%_of_strain_under_uniaxial_stress": {"[1 0 0]": {"r²SCAN": 108, "HSE06": 109, "PBEsol": 101}, "[1 1 0], [0 1 0]": {"r²SCAN": 82, "HSE06": 82, "PBEsol": 75}}}, "classical_rates_with_an_assumed_prefactor_of_1e13_per_s": {"at_400_°C": {"log10_of_hops_per_s": {"r²SCAN": 4.5, "HSE06": 4.5, "PBEsol": 5.4}, "factor_at_1_GPa_of_pressure": {"r²SCAN": 0.98, "HSE06": 0.98, "PBEsol": 0.97}, "range_of_the_methods_in_decades": 0.9}}}, "agreement_of_the_methods": "Each of the defect's volumes and slopes has 3 methods. Of the 7 that aren't close to zero, they agree on every sign, and their range is a median 2% of the largest size.", "series_in_r²SCAN": {"hydrostatic_pressure": {"volume_change_%": [-1.5, 0.0, 1.5], "pressure_GPa": [3.47, 0.0, -3.27], "lowest_form": {"mean_distance_from_K_to_its_4_nearest_O_Å": [2.172, 2.183, 2.193]}, "saddle": {"mean_distance_from_K_to_its_4_nearest_O_Å": [2.149, 2.158, 2.167]}, "barrier_eV": [1.142, 1.136, 1.134]}, "biaxial_strain_on_(0 0 1)": {"strain_%": [-2.0, -1.0, 0.0, 1.0, 2.0], "stress_GPa": [-12.19, -5.82, 0.0, 5.32, 10.16], "volume_change_per_unit_strain": 1.65, "lowest_form": {"mean_distance_from_K_to_its_4_nearest_O_Å": [2.158, 2.17, 2.183, 2.197, 2.211]}, "saddle": {"mean_distance_from_K_to_its_4_nearest_O_Å": [2.143, 2.15, 2.158, 2.166, 2.175]}, "barrier_eV": [0.636, 0.891, 1.136, 1.369, 1.586]}, "uniaxial_stress_along_[1 0 0]_unless_another_is_named": {"strain_%": [-1.0, 0.0, 1.0], "stress_GPa": [-4.33, 0.0, 4.08], "volume_change_per_unit_strain": 0.62, "lowest_form": {"direction": ["[0 1 0]", null, "[1 1 0]"], "mean_distance_from_K_to_its_4_nearest_O_Å": [2.178, 2.183, 2.188]}, "saddle": {"direction": ["[1 0 0]", null, "[1 1 0]"], "mean_distance_from_K_to_its_4_nearest_O_Å": [2.158, 2.158, 2.162]}, "barrier_eV": [1.038, 1.136, 1.224]}}, "run_times": ["r²SCAN relaxation and search for lower states of the perfect supercell, in the DFT code (224 atoms): 176 s on 8 vCPUs (AMD EPYC).", "r²SCAN relaxation and search for lower states, in the DFT code (225 atoms): 163 s on 8 vCPUs (AMD EPYC 9755).", "r²SCAN relaxations and searches for lower states under strain of the perfect supercell, in the DFT code, 5 runs (224 atoms): 192 to 613 s each on 8 vCPUs (AMD EPYC).", "r²SCAN relaxations and searches for lower states under strain, in the DFT code (225 atoms): 1,204 s on 8 vCPUs (AMD EPYC 9755).", "r²SCAN saddle search and search for lower states, in the DFT code (225 atoms): 671 s on 8 vCPUs (AMD EPYC 9755).", "r²SCAN saddle searches and searches for lower states under strain, in the DFT code (225 atoms): 865 s on 8 vCPUs (AMD EPYC 9755).", "HSE06 relaxation and search for lower states of the perfect supercell, in the DFT code (224 atoms): 24 s on one H200.", "HSE06 relaxation and search for lower states, in the DFT code (225 atoms): 26 s on one H100.", "HSE06 saddle search and search for lower states, in the DFT code (225 atoms): 24 s on one H100.", "PBEsol relaxation and search for lower states of the perfect supercell, in the DFT code (224 atoms): 72 s on 8 vCPUs (AMD EPYC).", "PBEsol relaxation and search for lower states, in the DFT code (225 atoms): 95 s on 8 vCPUs (AMD EPYC 9755).", "PBEsol saddle search and search for lower states, in the DFT code (225 atoms): 128 s on 8 vCPUs (AMD EPYC 9755)."]}